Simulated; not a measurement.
{"formula": "Ca3Pd4P4", "space_group": "Pmmm", "property": "relaxed structure and formation energy", "method": {"name": "r²SCAN", "program": "dft", "known_error": "On compounds other than oxides and halides in our tests, it missed measured formation enthalpies by 0.06 eV per atom and volumes by 1.6% on average. Its competing phases and elements may have used any of our builds. Put on one zero, their energies agreed within 0.13 meV per atom in nine of ten, but about one magnetic run in fifty ended in another state."}, "notes": ["A learned potential took the relaxation's first steps, and DFT finished it. No distortion of lower symmetry was looked for, except any that an order of spins or orbitals brings, so the crystal may be unstable against one.", "The hull is built from a list of measured and predicted phases of these elements, in the same method. Most of those were relaxed by a learned potential and then loosely by DFT, which in a few left the potential's cell as it was.", "In our tests the cohesive energies of 22 transition metals missed by 0.4 eV per atom on average, and a compound carries its elements' errors in proportion.", "The states at the Fermi level are averaged over about 0.1 eV.", "A label such as Ca1 counts that element's sites, in the structure's order.", "The formation energy is relative to fcc Ca, fcc Pd (ferromagnetic in r²SCAN, unlike the real metal; the moments lower that metal by about 10 meV per Pd atom) and black P (measured enthalpies usually start from red P or else from white P, which lies higher).", "Our list of phases has no other structure of this formula, so none was compared."], "structure": {"cell": {"a": 4.056, "b": 4.092, "c": 12.094}, "sites": [["Ca", "1a", 0, 0, 0], ["Ca", "2r", 0, 0.5, 0.296], ["Pd", "1c", 0, 0, 0.5], ["Pd", "1h", 0.5, 0.5, 0.5], ["Pd", "2s", 0.5, 0, 0.188], ["P", "2s", 0.5, 0, 0.3819], ["P", "2t", 0.5, 0.5, 0.0929]], "relaxed_in": "r²SCAN", "before_relaxation": {"source": "a calculated one from the Open Quantum Materials Database", "space_group": "Pmmm", "cell": {"a": 4.079, "b": 4.116, "c": 12.173}, "sites": [["Ca", "1a", 0, 0, 0], ["Ca", "2r", 0, 0.5, 0.2977], ["Pd", "1c", 0, 0, 0.5], ["Pd", "1h", 0.5, 0.5, 0.5], ["Pd", "2s", 0.5, 0, 0.1877], ["P", "2s", 0.5, 0, 0.3814], ["P", "2t", 0.5, 0.5, 0.0923]]}}, "values": {"formation_energy_eV_per_atom": -1.058, "energy_above_hull_meV_per_atom": 0, "cohesive_energy_eV_per_atom": 4.35, "band_gap_eV": 0.0, "states_at_fermi_level_per_eV_per_atom": 0.29, "unenhanced_sommerfeld_coefficient_mJ_per_K2_per_mol_of_atoms": 0.67, "density_g_per_cm3": 5.54, "volume_Å3_per_atom": 18.25, "magnetic_order": "none", "dimensions_of_bonding": 3, "is_polar": false, "nearest_neighbours_Å": {"P–P": 2.25, "Pd–P": 2.34, "Ca–Pd": 3.05, "Ca–P": 3.06}, "neighbours": {"Ca1": "4 Pd at 3.05 Å and 8 P at 3.09 Å", "Ca2": "6 P (4 at 3.06 and 2 at 3.19 Å) and 8 Pd (4 at 3.16, 2 at 3.19 and 2 at 3.21 Å) [CaP₆ trigonal prism]", "Pd1 and Pd2": "4 P at 2.48 to 2.50 Å, 4 Pd at 2.88 Å and 4 Ca at 3.19 to 3.21 Å", "Pd3": "3 P (1 at 2.34 and 2 at 2.35 Å) and 2 Ca at 3.05 Å [PdP₃ trigonal plane]", "P1": "5 Pd (1 at 2.34, 2 at 2.48 and 2 at 2.50 Å) and 4 Ca at 3.06 Å", "P2": "1 P at 2.25 Å, 2 Pd at 2.35 Å and 6 Ca (4 at 3.09 and 2 at 3.19 Å)"}, "lowest_mixture_of_other_formulas": [{"formula": "Ca4Pd5P5", "space_group": "Cmcm", "share_of_atoms": 0.636, "formation_energy_eV_per_atom": -1.073, "structure_is_from": "the Materials Project"}, {"formula": "Ca2Pd3P3", "space_group": "Immm", "share_of_atoms": 0.364, "formation_energy_eV_per_atom": -1.02, "structure_is_by_analogy": true}], "energy_above_that_mixture_meV_per_atom": -4}, "notes_on_the_results": {"notes": ["Through its 8 P, Ca1 shares faces with 4 Ca, edges with 8 Ca and 4 Pd, and corners with 8 Ca and 8 Pd. Through its 6 P, Ca2 shares faces with 2 Ca, edges with 4 Ca and 8 Pd, and corners with 8 Ca (Ca–P–Ca 134 to 140°) and 8 Pd. Through their 4 P, Pd1 and Pd2 each share edges with 4 Ca and 6 Pd, and corners with 8 Ca and 4 Pd (Pd–P–Pd 125°). Through its 3 P, Pd3 shares edges with 6 Ca, and corners with 4 Ca and 6 Pd (Pd–P–Pd 121 to 125°).", "The relaxed crystal is itself among the listed phases, one from OQMD.", "No lower state came from starting with parallel or opposed spins.", "Its electrons could fill whole bands, but these overlap the next by at least 1.53 eV."]}, "run_times": {"relaxation_and_ground_state": ["The learned potential PET-MAD, first guess at the structure, which DFT may not use (11 atoms): 12 s on 4 vCPUs (AMD EPYC).", "r²SCAN single point, 7 runs (11 atoms): from 14 s (50 k-points, spin-polarised) to 35 s (432 k-points) on 4 vCPUs (AMD EPYC), summing to 2.8 min.", "r²SCAN single point, 4 runs (22 atoms, 72 k-points, spin-polarised, light settings): 15 to 30 s each on 16 vCPUs (AMD EPYC), summing to 87 s.", "r²SCAN relaxation (11 atoms, 196 k-points, 4 steps): 9 s on 16 vCPUs (AMD EPYC).", "r²SCAN single point with band energies (11 atoms, 240 k-points, bands at 226 k-points): 11 s on 16 vCPUs (AMD EPYC).", "Together these used 40 vCPU-minutes."]}}